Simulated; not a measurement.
{"formula": "CrPd4Ag", "space_group": "Pmmm", "property": "Bader charges", "method": {"name": "r²SCAN, with Bader's analysis of the density", "program": "our DFT code", "known_error": "In our tests on over 100 crystals, our DFT code's and VASP's mean charges of an element differed by 0.01 e in the median, and by about 0.3 e at most, in perchlorates, where our DFT code's match a calculation with all the electrons."}, "notes": ["Sites are numbered by element in the order of the structure's list, and are given only where an element's atoms differ by 0.05 e or more.", "A Bader charge is not an oxidation state: in a salt it's usually smaller, and in an alloy it also counts how the atoms share the space.", "Our own script averages the atoms' charges, and gives any maximum of the density on a bond between two like atoms of a non-metal or metalloid to those atoms.", "Electrons between the atoms, as in an electride, count as an atom's unless the density has a maximum there.", "The remaining notes are on the crystal's structure and ground state.", "r²SCAN puts the magnetic metals Cr, Fe and Co too low in energy beside many of their compounds, so one that has been made can seem unstable, most of all where that element is among its competing phases.", "r²SCAN can give a metal moments that are too large, or that the real one lacks, and can choose the wrong order."], "structure": {"cell": {"a": 2.796, "b": 3.887, "c": 8.372}, "sites": [["Cr", "1a", 0, 0, 0], ["Pd", "2q", 0, 0, 0.3251], ["Pd", "2t", 0.5, 0.5, 0.1602], ["Ag", "1h", 0.5, 0.5, 0.5]], "relaxed_in": "r²SCAN", "starting_structure": "a calculated one from the Alexandria database"}, "values": {"mean_charges_e": {"Cr": 0.93, "Pd": -0.26, "Ag": 0.13}, "charges_of_unlike_sites_e": {"Pd1": -0.17, "Pd2": -0.36}, "mean_basin_volumes_Å3": {"Cr": 11.1, "Pd": 16.2, "Ag": 15.2}}, "ground_state": {"method": "r²SCAN", "program": "our DFT code", "energy_above_hull_meV_per_atom": 32, "magnetic_order": "antiferromagnetic"}, "run_times": {"this_property": ["Our DFT code, r²SCAN single point with Bader charges (12 atoms, 486 k-points, spin-polarised): 30 s on 16 vCPUs (AMD EPYC)."]}}